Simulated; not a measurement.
{"formula": "BaAu4Ga4", "space_group": "P4_2/nmc", "property": "electric field gradients and quadrupole couplings", "method": {"name": "r²SCAN", "program": "dft", "known_error": "These runs use's own PAW data, which differ from the ground state's."}, "notes": ["The gradients are for atoms at rest. Vzz is the tensor's principal value of largest size. A coupling is the size of eQVzz/h, for the isotope's tabulated quadrupole moment Q (Stone, IAEA, INDC(NDS)-0833, 2021).", "Spin–orbit coupling is left out, which can move the gradients at and beside Au. In our tests it moved some heavy elements' by next to nothing, and Bi's in Bi₂Se₃ by over half."], "caution": "Some of these results are doubtful; see the notes after them.", "values": {"sites": {"Ba": {"Vzz_1e21_V_per_m2": -5.73, "asymmetry": 0.0, "isotope": "137Ba", "quadrupole_coupling_size_MHz": 32.7, "highest_NQR_line_MHz": 16.3}, "Au": {"Vzz_1e21_V_per_m2": -10.4, "asymmetry": 0.2, "Vzz_axis": "at 47° to its shortest bond (to Ga)", "isotope": "197Au", "quadrupole_coupling_size_MHz": 138, "highest_NQR_line_MHz": 69.2}, "Ga": {"Vzz_1e21_V_per_m2": 1.9, "asymmetry": 0.01, "isotope": "69Ga", "quadrupole_coupling_size_MHz": 7.84, "highest_NQR_line_MHz": 3.92}}}, "structure": {"origin_choice": 2, "cell": {"a": 6.497, "c": 8.884}, "sites": [["Ba", "2a", 0.75, 0.25, 0.75], ["Au", "8g", 0.25, 0.0378, 0.5781], ["Ga", "8g", 0.25, 0.0189, 0.8721]], "relaxed_in": "r²SCAN", "starting_structure": "a calculated one from the Alexandria database"}, "ground_state": {"method": "r²SCAN", "program": "dft", "energy_above_hull_meV_per_atom": 4, "magnetic_order": "none"}, "notes_on_the_results": {"notes": ["By Löwdin's projections in the DFT code, Au's d orbitals hold 9.59 electrons, and dxy + dx²−y² − (dxz + dyz)/2 − dz² is +0.06, with z along the axis of Vzz. These counts move charge from anions to cations, so they compare only between sites with like neighbours, and to about 0.03 electron. A positive imbalance makes Vzz more positive, but uneven p orbitals, which aren't counted, often outweigh it.", "The gradient at Au is less sure than the known error says. Those of linear gold(I) were 11 to 38% too small, and those of square-planar gold(III) up to 1.9 mm/s off, most of all where the measured one is near zero.", "At Ba and Ga, a coarser mesh of k-points may change the gradient by up to a quarter, or by 0.04 × 10²¹ V/m² where it is small."]}, "run_times": {"this_property": ["r²SCAN single point with electric field gradients (18 atoms, 490 k-points): 2.8 min on 4 vCPUs (Intel Xeon).", "r²SCAN single point with electric field gradients on a coarser k-mesh as a check (18 atoms, 256 k-points): 65 s on 4 vCPUs (Intel Xeon).", "r²SCAN single point (18 atoms, 256 k-points): 16 s on 16 vCPUs (AMD EPYC).", "Together these used 20 vCPU-minutes."]}}